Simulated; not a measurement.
{"formula": "MgAlNpO6", "space_group": "P-31c", "property": "spin–orbit splittings at the band edges", "method": {"name": "r²SCAN with spin–orbit coupling", "program": "dft", "known_error": "In our tests on 11 semiconductors with no atom heavier than tellurium, r²SCAN's split-off energies were typically 5% under the measured ones (in Carrier and Wei, arXiv:cond-mat/0403409), while its gaps are usually too narrow, and its spin splittings have had only one test against measurement (Sakano et al., arXiv:1205.3005)."}, "notes": ["The bands, and so the gap, were made self-consistent with spin–orbit coupling, with no atom moved.", "The crystal has an inversion, which with time reversal keeps every level twofold, so no band's spins are split.", "The remaining notes are on the crystal's structure and ground state.", "Where empty 5f levels set the gap, that in r²SCAN can be far narrower than a hybrid functional's, and we haven't tested it against measurement.", "With spin–orbit coupling a gap in r²SCAN is usually too narrow, so it needn't be nearer the real one than the gap without."], "values": {"r²SCAN_gap_without_the_coupling_eV": 1.02, "r²SCAN_gap_with_the_coupling_eV": 0.84, "valence_top_at": "Γ", "conduction_bottom_at": "Γ", "valence_spin_splitting_meV": 0, "valence_spin_splitting_coefficient_α_eV_Å": 0, "conduction_spin_splitting_meV": 0, "conduction_spin_splitting_coefficient_α_eV_Å": 0}, "structure": {"cell": {"a": 5.121, "c": 8.918}, "sites": [["Mg", "2b", 0, 0, 0], ["Al", "2c", "1/3", "2/3", 0.25], ["Np", "2d", "2/3", "1/3", 0.25], ["O", "12i", 0.0159, 0.3557, 0.1352]], "relaxed_in": "r²SCAN", "starting_structure": "a calculated one from the Alexandria database"}, "ground_state": {"method": "r²SCAN", "program": "dft", "energy_above_hull_meV_per_atom": 140, "magnetic_order": "none"}, "notes_on_the_results": {"notes": ["Without the coupling, neither edge is a threefold level that lies clear of the other bands, so no split-off energy is given."]}, "run_times": {"this_property": ["r²SCAN+SOC single point with band energies (18 atoms, 48 k-points, with a search for the band edges over many further k-points): 77 s on 16 vCPUs (Intel Xeon)."]}}